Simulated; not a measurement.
{"formula": "LaPd", "space_group": "Cmcm", "property": "surface energy and work function", "of": {"face": "(0 1 0)", "termination": "La, with Pd at 0.52 Å beneath it as cut"}, "method": {"name": "r²SCAN on a slab", "program": "dft", "known_error": "In our r²SCAN tests, work functions were 0.2 eV too low on average and up to 0.7 (37 faces of 16 crystals), and five elements' mean surface energies within 21% of measurement; compounds' are untested."}, "notes": ["The surface stress is rough: in our test on one face of a metal, it went from 0.8 to 1.9 N/m with the mesh and the thickness.", "The cut breaks 21.7 La–La (3.99 Å) and 10.8 La–Pd (3.08 Å) bonds per nm², for the two new faces together.", "The slab is bare and stoichiometric. A learned potential (PET-OMat) chose its cut and starting positions, from which r²SCAN relaxed it. A reconstruction may have been missed, and no other thickness was tried."], "values": {"surface_energy_J_per_m2": 0.76, "work_function_eV": 2.5, "tensile_surface_stress_averaged_over_directions_N_per_m": 1.5, "outer_atoms_move_out_from_slab_middle_A": {"La": -0.03}}, "structure": {"cell": {"a": 3.97, "b": 11.091, "c": 4.653}, "sites": [["La", "4c", 0, 0.1345, 0.25], ["Pd", "4c", 0, 0.4121, 0.25]], "relaxed_in": "r²SCAN", "starting_structure": "a calculated one from the Materials Project", "slab": {"atoms": 12, "thickness_A": 16.6, "surface_cell": {"a": 3.97, "b": 4.65, "gamma": 90.0}}}, "ground_state": {"method": "r²SCAN", "program": "dft", "energy_above_hull_meV_per_atom": 0, "magnetic_order": "none"}, "run_times": {"this_property": ["The learned potential PET-OMat, first guess at the structure, which DFT may not use (4 atoms): 11 s on 4 vCPUs (AMD EPYC).", "The learned potential PET-OMat, screening and relaxations of candidate slabs, 3 runs (at most 112 atoms): from 24 s (1 face) to 72 s (13 faces) on 16 vCPUs (Intel Xeon), summing to 2.2 min.", "r²SCAN relaxation in a fixed cell, 4 runs (cell with vacuum, 4 steps): from 16 s (12 atoms, 80 k-points) to 31 s (16 atoms, 56 k-points) on 16 vCPUs (AMD EPYC), summing to 92 s.", "r²SCAN single point, 4 runs (cell with vacuum): from 19 s (12 atoms, 168 k-points) to 34 s (16 atoms, 120 k-points) on 16 vCPUs (AMD EPYC), summing to 1.9 min.", "r²SCAN single point, 3 runs (4 atoms): from 26 s (14×14×14 k-mesh) to 48 s (2,016 k-points) on 4 vCPUs (AMD EPYC), summing to 2.0 min.", "Together these used 99 vCPU-minutes.", "These runs were for 4 cuts of its faces together."]}}